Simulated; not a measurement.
{"formula": "HoHSe", "space_group": "P-6m2", "property": "Pockels effect", "method": {"name": "r²SCAN perturbation theory for χ⁽²⁾, the Raman tensors, the Born charges and the vibrations at Γ, in a clamped cell at 0 K and at low optical frequency", "program": "Our DFT code, with our own scripts for combining those by Veithen, Gonze and Ghosez's formula", "known_error": "In our tests on ten bulk crystals with gaps over 1.5 eV in r²SCAN, a main entry was typically 16% from the measured one and 0.6 to 1.3 times it, but three or four times off against films of AlN and GaN, and other entries were rougher."}, "notes": ["r is in Voigt's notation, with x along a and z along c. Symmetry gives the entries that aren't listed, and all change sign in the inverted crystal.", "Each largest value is over all polarisations of the light and directions of the field. The field's sense, which isn't given, is the one that makes r positive, and its parts' signs follow that.", "A field E changes the refractive index n by −n³rE/2.", "The tests that give the known error had no compound of Ho.", "The remaining notes are on the crystal's structure and ground state.", "Ho is calculated as trivalent, with its 4f electrons held in the core, so their moment and levels are left out. Its PAW file is pslibrary's, regenerated with an added f projector that was set by agreement with VASP.", "The gap in r²SCAN is usually too narrow, but the 4f levels that are left out, above all Pr's and Tb's, can really lie inside a wide gap, and make the real one narrower still."], "caution": "The crystal's structure or ground state is in some doubt; see the notes after the results.", "structure": {"cell": {"a": 3.803, "c": 3.885}, "sites": [["Ho", "1a", 0, 0, 0], ["H", "1c", "1/3", "2/3", 0], ["Se", "1f", "2/3", "1/3", 0.5]], "relaxed_in": "r²SCAN", "starting_structure": "a calculated one from the Materials Project"}, "values": {"largest_r_pm_per_V": 1.34, "largest_n3r_pm_per_V": 29.5, "largest_n3r_over_the_permittivity_along_the_field_pm_per_V": 2.27, "of_the_largest_r": {"light_polarised": "along a", "field": "at θ = 90° from z and φ = 90° from x", "electrons_part_pm_per_V": 0.67, "ions_part_pm_per_V": 0.67, "clamped_permittivity_along_the_field": 13.0, "vibrations_that_give_most": [{"frequency_cm-1": 166, "part_pm_per_V": 0.72, "kinetic_energy": "68% on Se and 32% on Ho"}]}, "r_pm_per_V": {"r22": 1.34}, "electrons_parts_pm_per_V": {"r22": 0.67}, "ions_parts_pm_per_V": {"r22": 0.67}, "refractive_indices_for_light_polarised": {"across c": 2.803, "along c": 2.809}}, "ground_state": {"method": "r²SCAN", "program": "our DFT code", "energy_above_hull_meV_per_atom": 0, "magnetic_order_without_4f_moments": "none"}, "notes_on_the_results": {"notes": ["The electrons' response keeps r²SCAN's own gap, which is about 2.0 eV on its k-mesh, though a mesh can miss the band edges. The cell is clamped, as above its acoustic resonances, so the part that a piezoelectric strain adds is left out.", "The product n³r is largest for about the same light and field as r.", "The ratio of n³r to the clamped permittivity along the field is largest for about the same light and field as r.", "The remaining notes are on the crystal's structure and ground state.", "Learned potentials relaxed some other structures of this formula and put them higher, and DFT didn't calculate them, so one may still be lower."]}, "run_times": {"this_property": ["Our DFT code, r²SCAN DFPT Raman tensors and χ⁽²⁾ with their ground state (3 atoms, 6×6×6 k-mesh, 1,440-point non-uniform k-mesh for the field's response in a reduced basis): 2.5 min on 16 vCPUs (AMD EPYC).", "Our DFT code, r²SCAN DFPT Γ-point phonons, permittivity and Born charges with their ground state (3 atoms, 7×7×7 k-mesh, 8×8×8 k-mesh for the field's response in a reduced basis, 2,352-point k-mesh for the sum of the electric susceptibility): 70 s on 4 vCPUs (AMD EPYC).", "Together these used 44 vCPU-minutes."]}}